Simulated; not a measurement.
{"formula": "MgTiO3", "space_group": "Pnma", "property": "elastic stiffness", "method": {"name": "r²SCAN, from the stresses under strains of about 1% with the atoms relaxed, at 0 K", "program": "dft", "known_error": "In our tests of r²SCAN on semiconductors and insulators without moments, the bulk modulus was typically 6% from the measured one (167 crystals), and the shear modulus 4%, mostly too high (57)."}, "notes": ["The constants are the independent ones, in Voigt's notation, with x along a and y in the plane of a and b.", "The first three moduli are a polycrystal's, as Hill's means of Reuss's and Voigt's bounds, and they give the sound speeds and the Debye temperature. The hydrostatic bulk modulus is a single crystal's, in the limit of zero pressure. The minimum conductivity is Cahill's estimate of what vibrations alone would carry in the same solid fully disordered, at high temperature, and isn't the crystal's.", "An elastically stable crystal can still have unstable vibrations.", "The remaining notes are on the crystal's structure and ground state.", "The gap in r²SCAN is typically 20 to 30% too narrow, by our tests."], "caution": "The crystal's structure or ground state is in some doubt; see the notes after the results.", "values": {"bulk_modulus_GPa": 201, "shear_modulus_GPa": 117, "young_modulus_GPa": 295, "poisson_ratio": 0.26, "elastically_stable": true, "elastic_constants_GPa": {"C11": 413, "C12": 112, "C13": 136, "C22": 375, "C23": 100, "C33": 333, "C44": 107, "C55": 118, "C66": 108}, "density_g_per_cm3": 4.06, "hydrostatic_bulk_modulus_GPa": 200, "bulk_modulus_bounds_GPa": [200, 202], "shear_modulus_bounds_GPa": [117, 118], "universal_anisotropy_index": 0.07, "bulk_over_shear_modulus": 1.71, "young_moduli_along_x_y_z_GPa": [342, 331, 276], "linear_compressibilities_along_x_y_z_per_TPa": [1.31, 1.76, 1.94], "longitudinal_sound_speed_km_per_s": 9.38, "transverse_sound_speed_km_per_s": 5.38, "mean_sound_speed_km_per_s": 5.97, "debye_temperature_K": 830, "minimum_lattice_thermal_conductivity_W_per_m_K": 2.4}, "measured": ["Measured on MgTiO3 (R-3): Debye temperature 687 K (from elastic constants, from the density and sound velocities measured by Liebermann).", "Measured on MgTiO3 (R-3): bulk modulus 161 GPa (single crystal, high-pressure single-crystal X-ray diffraction).", "Measured on MgTiO3 (hexagonal, R-3): density 3.91 g/cm³.", "Measured on MgTiO3 (hexagonal, R-3): density 4 g/cm³ (approximate).", "Measured on MgTiO3 (ilmenite structure, R-3): longitudinal speed of sound 8.38 km/s (polycrystal).", "Measured on MgTiO3 (ilmenite structure, R-3): transverse speed of sound 4.49 km/s (polycrystal)."], "structure": {"cell": {"a": 5.272, "b": 7.402, "c": 5.039}, "sites": [["Mg", "4c", 0.0586, 0.25, 0.4874], ["Ti", "4a", 0, 0, 0], ["O", "4c", 0.4437, 0.25, 0.6256], ["O", "8d", 0.1887, 0.5663, 0.6837]], "relaxed_in": "r²SCAN", "starting_structure": "a calculated one from the Alexandria database"}, "ground_state": {"method": "r²SCAN", "program": "dft", "energy_above_hull_meV_per_atom": 81, "magnetic_order": "none"}, "notes_on_the_results": {"notes": ["The remaining notes are on the crystal's structure and ground state.", "The crystal lies 81 meV per atom above another structure of this formula, a measured one (COD 9003758) in space group R-3."]}, "run_times": {"this_property": ["r²SCAN relaxation in a fixed cell for the elastic constants, 7 runs (20 atoms, 96 k-points): from 9 s (1 step) to 24 s (4 steps) on 16 vCPUs (Intel Xeon), summing to 1.9 min."]}}